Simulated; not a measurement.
{"formula": "SiO2", "space_group": "R-3m", "property": "lattice thermal conductivity", "of": {"temperature_K": 300}, "method": {"name": "the phonons' Boltzmann equation with three-phonon, four-phonon and isotope scattering, and wave-like tunnelling between branches, on forces from r²SCAN", "program": "The DFT code, phono3py 4.13 and FourPhonon 1.3, with our own scripts for the force constants", "known_error": "In our tests near 300 K, some in PBEsol, crystals that were too anharmonic for this method or had imaginary modes came out at 0.3 to 4 times the measured value."}, "notes": ["An element's sites are numbered in the order in which the structure lists them.", "Wavevectors q are in the reciprocal axes of the conventional cell.", "The remaining notes are on the crystal's structure and ground state.", "The gap in r²SCAN is typically 20 to 30% too narrow, by our tests."], "caution": "Some of these results are doubtful; see the notes after them.", "values": {"conductivity_W_per_m_K": null}, "structure": {"cell": {"a": 13.601, "c": 14.837}, "sites": [["Si", "36i", 0.0001, 0.2287, 0.1043], ["O", "18f", 0.2624, 0, 0], ["O", "18g", 0.3527, 0, 0.5], ["O", "18h", 0.099, 0.901, 0.8788], ["O", "18h", 0.1201, 0.8799, 0.1304]], "relaxed_in": "r²SCAN", "starting_structure": "a calculated one from the Materials Project"}, "ground_state": {"method": "r²SCAN", "program": "dft", "energy_above_hull_meV_per_atom": 21, "magnetic_order": "none"}, "notes_on_the_results": {"notes": ["The conductivity isn't settled, since the calculation gives its phonons a mean width of 12.1% of their frequencies, which is too wide for the method, whose limit is 8%. That width may be the method's error, since the crystal has stiff bonds, with phonons up to 1242 cm⁻¹, and where such bonds swing, as in a molecular ion, this method can overstate four-phonon scattering. Without four-phonon scattering, whose calculated rates are unsure once they are so high, the mean width would be 4.2%. The fitted force constants give no imaginary phonon.", "The solution itself came to 1.05 W/(m K), as a mean over directions. That and the figures below may be far off, and count as no values. In our tests, crystals that were too anharmonic mostly came out at 0.4 to 0.9 times their measured conductivities, but CuI at 4 times. The force constants were fitted to the forces in 40 randomly displaced supercells, with Born charges found by perturbation theory with r²SCAN.", "By direction, the solution came to 1.06 W/(m K) in the plane of a and b, and 1.01 along c.", "The heat capacity is 1.12 MJ/(m³ K). In displacements as large as classical thermal motion's, the cubic forces are 13% of the harmonic ones. The strongest bonds set that figure, which says little of a loosely held atom. Over all the modes, most of which carry little heat, the phonons' widths are on average 12.1% of their frequencies, and would be 4.2% without four-phonon scattering. Four-phonon collisions make 23% of the scattering of those that carry the heat.", "Half of the heat is carried by phonons below 195 cm⁻¹, and nine tenths below 583, in a spectrum that reaches 1242 and whose widest gap runs from 838 to 1076. Half is carried by free paths of over 1.6 nm, in modes that hold 8.2% of the heat capacity. Half is carried by phonons that are faster than 2.5 km/s, and half by those that live longer than 0.67 ps. These medians follow whichever modes still carry the heat, so more scattering can raise them.", "By frequency, in steps of 100 cm⁻¹ from zero, the shares of the heat are 21, 30, 19, 10, 5, 7 and 6%, with 3% above 700. By branch, counted from the lowest at each wavevector, the first 6 carry 3, 11, 0, 0, 0 and 0%, and the other 102 together 85%.", "These are the 8 modes with the largest shares of the heat on this mesh of 225 wavevectors, each with its number of equivalent wavevectors, its frequency, speed and lifetime, and their joint share: branch 2 at q = (1/5, 0, 0), ×6, 24 cm⁻¹, 4.1 km/s, 8.8 ps, 7.0%; branch 2 at q = (1/5, 1/5, 0), ×6, 40 cm⁻¹, 3.4 km/s, 2.6 ps, 1.2%; branch 2 at q = (2/5, 0, 1/3), ×6, 44 cm⁻¹, 3.0 km/s, 2.9 ps, 1.0%; branch 1 at q = (1/5, 1/5, 1/3), ×12, 33 cm⁻¹, 3.0 km/s, 1.3 ps, 0.9%; branch 2 at q = (2/5, 0, 0), ×6, 45 cm⁻¹, 3.0 km/s, 1.9 ps, 0.7%; branch 21 at q = (1/5, 3/5, 1/3), ×12, 207 cm⁻¹, 2.9 km/s, 1.2 ps, 0.6%; branch 9 at q = (2/5, 1/5, 0), ×12, 87 cm⁻¹, 2.9 km/s, 0.95 ps, 0.6%; branch 18 at q = (2/5, 1/5, 1/3), ×12, 176 cm⁻¹, 3.3 km/s, 0.81 ps, 0.6%. The modes nearest Γ also stand for the longer waves that the mesh misses, so their shares, and those of the lowest frequencies, depend on the mesh. The four-phonon rates are sampled at random, so the lifetime and share of a mode that is scattered mostly that way can be far off.", "It would be 31% higher without four-phonon scattering, the same with one isotope of each element, and the same by relaxation times. Tunnelling between modes gives 57% of it, or 0.60 W/(m K), which is left out of the shares of the heat above. In grains of 100 nm, whose walls scatter every phonon, it is 1.03 W/(m K), or 98% as much. That includes 0.60 W/(m K) of tunnelling, which was calculated again with the walls' scattering added to the modes' widths. Of the heat in those grains, tunnelling aside, half is carried below 199 cm⁻¹ and nine tenths below 585, and the lowest three branches carry 13%. With tunnelling, the conductivity within such a grain is 1.04 W/(m K) along a, 1.04 along b and 1.01 along c. Tunnelling isn't calculated again for the mean values without four-phonon scattering and with one isotope of each element, but is held at 0.60 W/(m K).", "By the fitted force constants, the lowest optical mode at Γ is 57 cm⁻¹, with 90% of its kinetic energy on O (43% on O1 and 25% on O3) and 10% on Si; and the lowest mode of the waves that double the cell, at q = (0, 0, 3/2), is 35 cm⁻¹, with 72% of its kinetic energy on O (29% on O4 and 23% on O1) and 28% on Si. Under 40 cm⁻¹ the fit can be off by tens of cm⁻¹, and can hide a weak instability. A mode can be low because its atoms are heavy, so these shares needn't show which atom is held most loosely.", "At 300 K its phonons are strongly damped. Heat then also shifts their frequencies, which is left out, and can change the value by a third or more. The widths and the four-phonon share may be too high, and the conductivity too low, since the crystal has stiff bonds, with phonons up to 1242 cm⁻¹, and where such bonds swing, as in a molecular ion, this method can overstate four-phonon scattering.", "A separate calculation of its harmonic spectrum, by frozen waves, found no imaginary mode at its own wavevectors.", "The remaining notes are on the crystal's structure and ground state.", "The crystal lies 21 meV per atom above another structure of this formula, a measured one (COD 9005017) in space group P3_221."]}, "run_times": {"this_property": ["Drawing of randomly displaced supercells: 2 s on 4 vCPUs (AMD EPYC).", "r²SCAN single point, 44 runs: from 8 s (108 atoms, 1 k-point) to 29 s (180 atoms, 2 k-points) on 16 vCPUs, summing to 12 min.", "r²SCAN DFPT permittivity and Born charges with their ground state (36 atoms, 3×3×3 k-mesh, further k-points of its own for the field's response): 21 s on 16 vCPUs (AMD EPYC).", "phono3py and FourPhonon, phonon Boltzmann transport with three-phonon scattering and randomly sampled four-phonon processes, after a fit of force constants to given forces (36 atoms, 225 three-phonon q-points): 8.5 min on 16 vCPUs (AMD EPYC).", "Together these used 5.7 vCPU-hours."]}}